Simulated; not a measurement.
{"material": "amorphous Ga₆₁In₁₅Zn₁₃Si₁₁ oxide", "nominal_atomic_percent": {"Ga": 24.5, "In": 6.02, "O": 59.84, "Si": 4.42, "Zn": 5.22}, "how_its_cells_were_made": "The learned potential PET-MAD-S 1.6 cooled 6 melts of about 98 atoms (starting temperature 2900 to 3300 K) at 63 to 74 K/ps, with its pressure corrected to DFT's, to 45% of their starting temperature, and then to 300 K in a few ps. VASP, in r²SCAN+rVV10 without spin, then relaxed each glass's atoms and volume at 0 K. Springs kept the hot anions from pairing. So fast a quench leaves more disorder than a real glass has, and the composition may really crystallise or unmix.", "cell": "Number 4 of 6. One cell's values scatter about the glass's.", "atoms_in_the_cell": {"Ga": 24, "In": 6, "O": 58, "Si": 4, "Zn": 5}, "structure": {"method": "A learned potential's quench, last relaxed in r²SCAN+rVV10 by our DFT code.", "cubic_cell_side_angstrom": 10.658, "positions_angstrom": {"Ga": [[1.13, 3.9, 5.47], [5.62, 2.0, 0.74], [8.36, 3.75, 8.9], [3.0, 6.18, 8.52], [4.4, 9.71, 1.63], [10.5, 5.3, 10.45], [0.32, 2.05, 10.1], [2.95, 6.19, 4.46], [6.79, 4.22, 6.26], [9.16, 0.8, 7.75], [5.35, 0.78, 3.94], [8.73, 1.56, 1.63], [3.37, 1.67, 8.99], [1.32, 10.11, 8.47], [2.34, 0.79, 3.04], [8.73, 7.59, 5.22], [5.41, 6.96, 6.2], [5.94, 1.51, 7.83], [6.75, 9.63, 6.91], [0.39, 3.06, 2.33], [4.41, 9.32, 9.0], [9.13, 7.98, 1.04], [7.17, 5.41, 0.95], [1.68, 7.72, 10.42]], "In": [[9.3, 8.09, 8.49], [5.21, 4.23, 3.38], [2.84, 4.06, 0.67], [3.37, 9.48, 5.83], [5.58, 4.68, 8.92], [8.7, 4.49, 3.78]], "O": [[7.94, 2.05, 8.26], [9.17, 6.49, 3.82], [7.31, 1.2, 0.56], [6.39, 9.95, 3.97], [2.99, 7.41, 1.1], [4.77, 6.21, 7.74], [5.16, 9.39, 0.02], [9.92, 6.06, 8.74], [1.67, 2.18, 5.9], [3.88, 7.53, 5.27], [0.86, 0.42, 4.07], [1.51, 5.95, 9.97], [9.94, 7.23, 6.58], [9.18, 3.23, 2.2], [3.9, 5.76, 2.82], [0.23, 4.15, 3.9], [1.68, 6.27, 7.22], [7.08, 7.85, 6.22], [8.29, 8.57, 10.17], [6.65, 0.7, 6.17], [4.86, 8.99, 7.14], [6.19, 10.42, 8.61], [8.89, 9.27, 4.59], [3.64, 4.7, 9.51], [5.53, 3.3, 7.24], [2.88, 4.49, 5.2], [4.89, 8.23, 2.59], [10.51, 1.4, 1.08], [5.15, 2.51, 4.48], [7.09, 4.12, 10.27], [0.06, 0.83, 8.75], [10.52, 4.51, 6.64], [0.31, 7.8, 1.27], [8.94, 6.08, 0.78], [3.61, 0.22, 4.37], [2.91, 10.54, 9.24], [7.97, 3.32, 5.26], [5.06, 2.05, 9.63], [1.47, 10.23, 6.56], [4.97, 0.79, 2.06], [0.51, 8.72, 9.27], [3.97, 1.32, 7.28], [4.75, 3.48, 1.41], [3.09, 7.96, 9.11], [7.01, 4.79, 2.62], [5.56, 6.33, 0.73], [8.1, 9.09, 2.04], [9.91, 1.13, 6.08], [1.5, 7.1, 3.85], [9.98, 3.59, 9.77], [2.56, 10.03, 1.89], [2.15, 2.49, 2.41], [7.55, 4.97, 7.78], [5.9, 5.42, 5.18], [2.08, 2.52, 9.99], [0.84, 4.63, 1.35], [8.59, 9.76, 7.51], [8.36, 0.78, 3.28]], "Si": [[0.1, 5.96, 7.29], [4.43, 6.95, 1.73], [0.79, 0.83, 5.62], [7.92, 9.84, 3.45]], "Zn": [[8.16, 1.43, 5.13], [3.86, 2.76, 5.97], [7.02, 10.02, 10.4], [0.26, 6.09, 2.81], [1.78, 8.43, 2.53]]}}, "density": {"method": "The volume that VASP's r²SCAN+rVV10 gave after the learned potential's quench.", "known_error": "It was 4% from the measured density (root mean square) in 45 oxide glasses and dense films.", "g_per_cm3": 5.12}, "thermal_conductivity": {"method": "Calculated by the harmonic theory of Allen and Feldman, in r²SCAN+rVV10 without spin, by our plane-wave PAW DFT code. That relaxed the cell's atoms again at its volume, to 0.003 eV/Å, and found its force constants by perturbation theory, at 500 eV and Γ. They were interpolated to 4×4×4 wavevectors, with the long-ranged forces of the Born charges. A mode's diffusivity sums its couplings to the others by the heat flux, and we gave that sum's delta function a Gaussian's standard deviation of 1.1 meV, which is four spacings of the lower half of the modes. The modes have Bose–Einstein statistics, and the structure is frozen at every temperature. Anharmonicity, the long free paths of sound waves, any electrons' heat and a film's interfaces are left out.", "known_error": "It usually reads low, and it failed its check on films. For about 55 bulk oxide glasses at room temperature, it gave a median 0.8 of the measured value, and 0.65 to 1.1 for eight in ten. About a quarter of those were measured as diffusivities, which we multiplied by our own heat capacities. For 19 oxide and nitride films the median was 0.8 too, but that range was 0.5 to 1.6, and it predicted the changes between one laboratory's films no better than assuming none. In–Zn and In–Ga–Zn oxides read 0.45 to 0.75, and no oxide of Hf or Zr could be checked. Other temperatures are nearly unchecked, and the cold values can be much lower still, as Si₃N₄'s was at 100 K.", "at_300_k_w_per_m_k": 0.756, "along_x_y_and_z_at_300_k_w_per_m_k": [0.802, 0.755, 0.71], "by_temperature_w_per_m_k": {"100 K": 0.445, "150 K": 0.575, "200 K": 0.658, "250 K": 0.715, "300 K": 0.756, "400 K": 0.806, "500 K": 0.834, "600 K": 0.851}}, "dielectric_response": {"method": "Perturbation theory in r²SCAN+rVV10 by our DFT code, on a shifted 2×2×2 mesh, with the ions' part from the harmonic modes at Γ. One soft mode can dominate that part in a cell.", "known_error": "These weren't themselves checked against measurements. In 356 oxide cells both constants were a median 2% above those of a method in VASP, whose static constant erred by about 25% against measured oxides. That one was 1.6 to 1.8 times too high for five of nine films with much La or Zr, and only 0.4 to 0.6 of the four highest measured constants, those of Nb₂O₅, SrTa₂O₆, LaLuO₃ and a bismuth borate.", "electronic_dielectric_constant": 3.53, "static_dielectric_constant": 12.2, "mean_born_charges_e": {"Ga": 2.89, "In": 3.18, "O": -1.94, "Si": 3.22, "Zn": 2.17}}, "run_times": ["r²SCAN+rVV10 relaxation, perturbation theory with a field and Allen–Feldman sums in our DFT code (97 atoms): 602 s on 16 vCPUs (AMD EPYC)."]}